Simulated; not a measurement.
{"formula": "Ni7Pt3", "space_group": "Pmm2", "property": "band gap", "method": {"name": "HSE06, without phonons or spin–orbit coupling", "program": "dft", "known_error": "In our tests HSE06 closed several narrow gaps, of up to 0.3 eV, and an optical one of 0.75 eV. A zero can also be false where the real crystal has a lower symmetry."}, "notes": ["The remaining notes are on the crystal's structure and ground state.", "r²SCAN can give a metal moments that are too large, or that the real one lacks, and can choose the wrong order."], "structure": {"cell": {"a": 2.631, "b": 3.492, "c": 13.256}, "sites": [["Ni", "1a", 0, 0, 0], ["Ni", "1a", 0, 0, 0.1804], ["Ni", "1a", 0, 0, 0.3628], ["Ni", "1a", 0, 0, 0.5729], ["Ni", "1d", 0.5, 0.5, 0.0915], ["Ni", "1d", 0.5, 0.5, 0.2729], ["Ni", "1d", 0.5, 0.5, 0.9085], ["Pt", "1a", 0, 0, 0.806], ["Pt", "1d", 0.5, 0.5, 0.4666], ["Pt", "1d", 0.5, 0.5, 0.6781]], "relaxed_in": "r²SCAN", "starting_structure": "a calculated one from the Alexandria database"}, "values": {"band_gap_eV": 0.0}, "ground_state": {"method": "r²SCAN", "program": "dft", "energy_above_hull_meV_per_atom": 70, "band_gap_eV": 0.0, "band_gap_with_spin_orbit_eV": 0.0, "magnetic_order": "ferromagnetic"}, "notes_on_the_results": {"notes": ["Neither spin has a gap at the Fermi level in HSE06.", "HSE06's result is from a start with a U on the d or f orbitals (but none in the result), which ends 7 meV per atom below the usual start, with no atom moved.", "The remaining notes are on the crystal's structure and ground state.", "Another structure of this formula, one from Alexandria in space group C2/m, lies 65 meV per atom below the crystal."]}, "run_times": {"this_property": ["HSE06 single point with band energies, 2 runs (10 atoms, 126 k-points, bands at 15 k-points, spin-polarised): 1.8 to 2.2 min each on 16 vCPUs (AMD EPYC).", "HSE06 single point (10 atoms, 126 k-points, spin-polarised): 83 s on 16 vCPUs (AMD EPYC).", "Together these used 87 vCPU-minutes."]}}